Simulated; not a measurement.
{"fragment": "Al(N(CH3)3)", "formula": "AlC3H9N", "face": "RuAl(110)", "about": "Part of a network of reactions for the thermal atomic layer deposition of RuAl on itself. The slab was cut from the crystal at rev-vdW-DF2's lattice (a = 2.993 Å), and is 6.3 Å thick, with its lowest 50% of atoms held and Al and Ru outermost. In rev-vdW-DF2 its surface energy is 42% above that of the lowest face that was tried, (100), at chemical potentials midway between those of the film's equilibria with its two neighbouring solids. In rev-vdW-DF2's tests of this slab with Cl, CO and an adatom, a finer k-mesh than the energies' moved an energy of adsorption by up to 0.007 eV (0.4%), a wider cell (where the site was the same) by 0.01 eV (0.6%), and more held layers by 0.05 eV (2.7%), where the percentages are of those energies' mean size. The clean slab has no moment in rev-vdW-DF2, but r²SCAN+rVV10 has a magnetic state that is 1 meV an atom lower, which isn't used.", "method": "Plane-wave PAW DFT. rev-vdW-DF2 made the structures and vibrations, from starts that learned potentials proposed, and r²SCAN+rVV10, optB88-vdW and RPBE are single points on those structures. optB88-vdW is close kin to rev-vdW-DF2, so their agreement shows little, and RPBE has no dispersion, so it binds large fragments too weakly. A star marks what is adsorbed. Each fragment is alone in its cell on a clean face, where a film that grows is crowded and rough. Energies are electronic, with no zero-point energy unless they say so. The slab is Al32Ru32, with its lowest 32 atoms held, in a cell of 1.01 nm² by 25 Å, with a dipole correction. Its k-mesh is 2×2 shifted for structures and 3×3 for energies, which are extrapolated from a Gaussian smearing of 0.2 eV. Each energy had a search for lower electronic states. rev-vdW-DF2's also tested for a magnet, and the other methods have spin only where it found one. Free molecules and solids were relaxed in rev-vdW-DF2 too, in cells and meshes of their own, and each method has one cutoff for them and the slab. Atoms count as bonded within 1.22 times the sum of their covalent radii plus 0.1 Å, and hollows of different stacking aren't told apart. Wavenumbers are with the slab held still, so by the reduced mass the stretch of a bond to one of its atoms is too low, by up to about half where that atom is much the lighter.", "search": "The learned potential PET-MAD relaxed 112 starts, which were made by docking it at random sites. It then tried 96 changes to the lowest. Another learned potential relaxed 144 more starts. DFT relaxed 5 of the proposed structures.", "known_errors": ["Against 9 binding energies of H, O and small molecules on Ru, Rh and Ir, derived from measurements, the mean absolute error was 0.33 eV (29% of the mean size) in rev-vdW-DF2, 0.49 (43%) in r²SCAN+rVV10, 0.33 (29%) in optB88-vdW and 0.29 (25%) in RPBE. In rev-vdW-DF2, all of them were too strong. RPBE's error is mostly that of NH₃ and two alkanes, which it binds too weakly or not at all. In rev-vdW-DF2, 7 differences between them of over 0.2 eV (0.61 on average) were 25% off, and 100% had the right sign. So rev-vdW-DF2 missed our pass mark (0.2 eV and 25%, with differences under 50% off and 85% right in sign). Trends between faces are barely tested. No measured case had a halogen, a precursor or a large ligand, or was on Mo or a compound.", "In all 26 whole reactions that were checked against tabulated enthalpies (of metal halides, carbonyls and RuO₄), all four methods put the way from the gaseous precursor to the film too far uphill, by a mean 1.6 to 1.9 eV a molecule (47% to 57% of the mean size). Their spread doesn't show this error, and how it's shared among the steps is unknown.", "A random 75 early fragments were searched again, about three times as hard and from another seed. In rev-vdW-DF2 that found a state over 0.1 eV lower (3% of a mean formation energy) in 6 of them, by at most 0.8 eV. The larger ones among them had had about 50 to 65 starts on PET-MAD, where later ones have 112."], "formation_energy_eV": {"reaction": "Al(solid) + 3 CH4(g) + NH3(g) → Al(N(CH3)3)* + 3 H2(g)", "rev-vdW-DF2": 0.49, "r²SCAN+rVV10": 0.62, "optB88-vdW": 0.39, "RPBE": 1.85, "range": "1.46 eV, 174% of their mean size (0.23 eV without RPBE)", "signs": "agree"}, "in_rev-vdW-DF2": {"bonded": "Al to 2 Al and 2 Ru", "bonds_to_the_slab_Å": {"Al1–Ru(s)": [2.38, 2.38], "Al1–Al(s)": [2.76, 2.77]}, "own_bonds_Å": {"Al1–N6": 2.05, "C2–N6": 1.49, "N6–C7": 1.48, "N6–C11": 1.48}, "bader_charge_e": 1.41, "bader_charges_e": {"Al1": 1.46, "C2": 0.27, "N6": -1.16, "C7": 0.28, "C11": 0.28}, "work_function_eV": {"clean": 4.91, "with_it": 2.86}, "d_band_centre_of_the_bonded_atoms_when_clean_eV": -0.83, "largest_move_of_a_slab_atom_Å": 0.12, "wavenumbers_cm-1": "33 39 41 124 134 159 227 230 268 272 280 394 405 407 510 786 979 984 1036 1078 1080 1215 1228 1229 1391 1392 1424 1429 1429 1431 1451 1452 1459 2923 2923 2928 3006 3009 3010 3031 3036 3036", "structure_Å": "Al1 0.00 0.00 1.77; C2 1.42 -1.09 4.00; H3 2.30 -0.64 3.53; H4 1.22 -2.06 3.52; H5 1.59 -1.23 5.08; N6 0.25 -0.20 3.79; C7 0.51 1.14 4.39; H8 0.68 1.04 5.47; H9 -0.36 1.79 4.21; H10 1.38 1.58 3.90; C11 -0.98 -0.81 4.37; H12 -1.17 -1.77 3.87; H13 -0.84 -0.96 5.46; H14 -1.83 -0.15 4.20; Al(s) -1.73 1.22 -0.02; Al(s) 1.70 -1.20 -0.04; Ru(s) -0.94 -1.30 0.01; Ru(s) 0.91 1.32 0.01"}, "run_times": ["a search for a fragment's poses with the learned potential PET-MAD (78 atoms): 489 s on 16 vCPUs (Intel Xeon).", "relaxations with a learned potential, and not DFT (78 atoms): 24 s on one shared H100.", "rev-vdW-DF2 relaxation of a slab, 6 runs (64 to 78 atoms): 22 to 298 s each on 16 vCPUs (AMD EPYC, Intel Xeon).", "rev-vdW-DF2 single point on a slab, with a search for lower electronic states, 3 runs (64 to 78 atoms): 15 to 615 s each on 16 vCPUs (AMD EPYC, Intel Xeon).", "r²SCAN+rVV10 single point on a slab, with a search for lower electronic states, 2 runs (64 to 78 atoms): 115 to 202 s each on 16 vCPUs (Intel Xeon).", "optB88-vdW single point on a slab, with a search for lower electronic states, 2 runs (64 to 78 atoms): 29 to 77 s each on 16 vCPUs (AMD EPYC, Intel Xeon).", "RPBE single point on a slab, with a search for lower electronic states, 2 runs (64 to 78 atoms): 24 to 36 s each on 16 vCPUs (AMD EPYC, Intel Xeon).", "rev-vdW-DF2 force constants of an adsorbate by finite differences in the DFT code, 3 runs (78 atoms): 470 to 605 s each on 16 vCPUs (AMD EPYC, Intel Xeon)."]}